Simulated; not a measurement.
{"reaction": "TiCl4(CO) → TiCl4 + CO", "what": "Loss of CO from carbonyltetrachlorotitanium as a neutral molecule, in the gas", "ligands": {"CO": "carbonyl"}, "about": "Each species is calculated as one uncharged molecule in vacuum, in its lowest form found, whatever its form in a real solid, liquid or vapour. Molecules are chosen to fill series, and some have never been made.", "series": ["Loss of CO from MCl4(CO) as a neutral molecule, in the gas", "Loss of L from TiCl4L as a neutral molecule, in the gas", "Loss of CO from Ti(CO)Z4 as a neutral molecule, in the gas"], "method": {"program": "The DFT code, in Gaussian basis sets, with all electrons and scalar relativity (X2C).", "structures": "Shapes, conformers and spins were searched with the learned potential OrbMol-v2. The lowest few of each spin were then relaxed in PBE0-D3(BJ), which also gave the harmonic vibrations. That used x2c-TZVPPall on C and H, and the energies' basis on other atoms.", "energies": "Single points on those structures, each with a search for lower electronic states, in x2c-TZVPPall (quadruple zeta from K on) with added diffuse functions, and with no counterpoise correction. Open shells are unrestricted, and so is a singlet where that lowers it. Each species has the spin that is lowest in ωB97M-V, which is the main method. ωB97M(2) is a double hybrid.", "CCSD(T)": "On restricted Hartree–Fock orbitals, in x2c-TZVPPall, plus MP2's change on going to x2c-QZVPPall with added diffuse functions. Hf to Hg instead have cc-pwCVTZ-PP and cc-pwCVQZ-PP, with core potentials. The valence is correlated, with any shells just under it, and the rest is frozen. It isn't extrapolated to a complete basis.", "thermal_terms": "An ideal gas at 1 bar, of rigid rotors with PBE0-D3(BJ)'s unscaled harmonic vibrations. The entropy of modes under about 100 cm⁻¹ is damped by Grimme's formula. Only one conformer counts, so entropies and free energies of floppy molecules are rough. All the methods share these terms, and the spin–orbit shift.", "charges_and_bond_orders": "Intrinsic charges and spin populations come from the DFT code's own form of intrinsic atomic orbitals, and bond orders are Wiberg–Mayer indices in similar orbitals.", "spin_orbit_coupling": "Only degenerate radicals' first-order lowering is counted, from their PBE0 orbitals, or for a free atom from the DFT code's built-in PBE atom."}, "check_against_measurements": "This reaction counts as unchecked, as the check had too few cases like it. On 25 measured binding enthalpies of neutral ligands (mostly CO on transition metals, and amines and ethers on group 13), ωB97M-V is off by a mean of 13 kJ/mol (12%), and misses the marks that were set beforehand.", "check_of_the_search": "Of 139 random reactions that were searched again, with 2.5 times the effort and other random starts, 0 of 263 species and 2 of 32 saddles came out over 4 kJ/mol lower. The largest fall in a barrier was 41 kJ/mol (13%). The reaction enthalpies moved by a mean of 0.1 kJ/mol (0.04%). That leaves out 1 whose repeat hadn't ended.", "products_less_reactants": {"enthalpy_at_298_K_kJ_per_mol": {"ωB97M-V": -4.4, "PBE0-D3(BJ)": 4.7, "r²SCAN-D4": 4.9, "ωB97M(2)": -1.5, "CCSD(T)": -3.5}, "agreement": "The 5 values disagree on its sign. They span 9 kJ/mol, or 210% of ωB97M-V's.", "its_parts_kJ_per_mol": {"ωB97M-V electronic energy": 0.3, "spin–orbit shift": 0.0, "PBE0-D3(BJ) zero-point energy": -5.5, "heating to 298 K": 0.7}, "PBE0-D3(BJ)_entropy_at_298_K_J_per_mol_K": 130, "ωB97M-V_Gibbs_energy_at_1_bar_kJ_per_mol": {"298 K": -43, "500 K": -71, "700 K": -99}, "D3(BJ)_dispersion's_part_of_PBE0's_value_kJ_per_mol": 8.9}, "the_broken_bond_in_PBE0-D3(BJ)": {"ligand": "CO", "distances_Å": {"Ti–C": 2.409}, "bond_order": 0.27, "relaxed_force_constant_N_per_m": 28, "ligand's_intrinsic_charge_e": 0.07, "ligand's_Bader_charge_e": 0.01, "electronic_energy_to_part_the_unrelaxed_fragments_kJ_per_mol": 33, "their_relaxation_afterwards_kJ_per_mol": {"the rest": -24, "the ligand": 0}}, "ceilings_on_the_rate": {"method": "A rough ceiling, as no path was searched: the equilibrium constant, times the rate at which the two products would rejoin if every collision of hard spheres 5 Å across did so, and at most kT/h. A barrier to rejoining, a change of spin or the need to line up makes the real rate lower, perhaps by powers of ten. It's the forward rate alone, in the high-pressure limit, so a small molecule at a reactor's pressure can be far slower, and a surface far faster. The rates aren't checked against measurements, and an error of 10 kJ/mol changes one 8-fold at 300 °C. The methods share their entropies, whose error can be tenfold too, and isn't in the spread.", "200 °C": "In every method it's at the cap that kT/h sets, 10^13.0 per s, so the energies don't limit it.", "300 °C": "In every method it's at the cap that kT/h sets, 10^13.1 per s, so the energies don't limit it.", "400 °C": "In every method it's at the cap that kT/h sets, 10^13.1 per s, so the energies don't limit it."}, "species": [{"species": "TiCl4(CO)", "name": "carbonyltetrachlorotitanium", "formula": "CCl4OTi", "spin": "singlet", "starts_relaxed": {"by the learned potential": 32, "by DFT, until clearly higher": 8}, "in_PBE0-D3(BJ)": {"bonds_to_the_centre": [{"ligand": "Cl", "count": 3, "distances_Å": {"Ti–Cl": 2.197}, "bond_order": 1.0, "relaxed_force_constant_N_per_m": 215, "ligand's_intrinsic_charge_e": -0.31}, {"ligand": "Cl", "count": 1, "distances_Å": {"Ti–Cl": 2.177}, "bond_order": 1.07, "relaxed_force_constant_N_per_m": 244, "ligand's_intrinsic_charge_e": -0.29}, {"ligand": "CO", "count": 1, "distances_Å": {"Ti–C": 2.409}, "bond_order": 0.27, "relaxed_force_constant_N_per_m": 28, "ligand's_intrinsic_charge_e": 0.07}], "angles_degrees": {"C–Ti–Cl": [80, 180], "Cl–Ti–Cl": [100, 117]}, "centre's_charge_e": {"intrinsic": 1.15, "Bader": 2.09}, "dipole_moment_D": 2.01, "highest_filled_level_eV": -9.26, "orbital_gap_eV": 5.47, "zero_point_energy_kJ_per_mol": 34.1, "entropy_at_298_K_J_per_mol_K": 418, "strongest_harmonic_infrared_bands_[cm⁻¹,km/mol]": [[191, 7], [373, 4], [461, 169], [480, 306], [2269, 149]], "atoms_Å": "Ti 0.000 0.000 0.000; Cl 2.171 0.099 -0.322; Cl -1.285 0.374 -1.743; Cl -0.720 -1.460 1.475; Cl -0.305 1.846 1.111; C 0.340 -2.045 -1.226; O 0.498 -2.995 -1.796"}}, {"species": "TiCl4", "name": "titanium tetrachloride", "formula": "Cl4Ti", "spin": "singlet", "starts_relaxed": {"by the learned potential": 16, "by DFT, until clearly higher": 3}, "in_PBE0-D3(BJ)": {"bonds_to_the_centre": [{"ligand": "Cl", "count": 4, "distances_Å": {"Ti–Cl": 2.163}, "bond_order": 1.08, "relaxed_force_constant_N_per_m": 269, "ligand's_intrinsic_charge_e": -0.29}], "angles_degrees": {"Cl–Ti–Cl": [109]}, "centre's_charge_e": {"intrinsic": 1.18, "Bader": 2.06}, "dipole_moment_D": 0.0, "highest_filled_level_eV": -9.63, "orbital_gap_eV": 5.93, "zero_point_energy_kJ_per_mol": 15.2, "entropy_at_298_K_J_per_mol_K": 351, "strongest_harmonic_infrared_bands_[cm⁻¹,km/mol]": [[509, 438]], "atoms_Å": "Ti 0.000 0.000 0.000; Cl 1.561 -1.172 -0.932; Cl 0.659 2.050 0.199; Cl -0.437 -0.809 1.957; Cl -1.782 -0.070 -1.223"}}, {"species": "CO", "name": "carbon monoxide", "formula": "CO", "smiles": "[C-]#[O+]", "spin": "singlet"}], "run_times": ["search over shapes, conformers and spins, with the learned potential OrbMol-v2, 3 runs (2 to 7 atoms): 11 to 38 s each on 4 vCPUs (AMD EPYC, Intel Xeon).", "PBE0-D3(BJ) relaxations and vibrations, in the DFT code, 3 runs (2 to 7 atoms): 6 to 929 s each on 4 vCPUs (AMD EPYC).", "single points in four functionals, with PBE0's charges and bond orders, in the DFT code, 3 runs (2 to 7 atoms): 9 to 144 s each on 4 vCPUs (AMD EPYC).", "CCSD(T) in a triple-zeta basis, and MP2 in a quadruple-zeta one, in the DFT code (7 atoms): 81 s on 16 vCPUs (AMD EPYC).", "CCSD(T) in a triple-zeta basis, and MP2 in a quadruple-zeta one, in the DFT code (5 atoms): 25 s on 8 vCPUs (AMD EPYC).", "CCSD(T) in a triple-zeta basis, and MP2 in a quadruple-zeta one, in the DFT code (2 atoms): 3 s on 4 vCPUs (AMD EPYC).", "PBE0-D3(BJ) single points of the two unrelaxed fragments, in the DFT code (5 atoms): 13 s on 4 vCPUs (AMD EPYC)."]}